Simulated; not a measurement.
{"series": "Zr on Ba's site in different crystals", "what_changes": "the host, in order of its band gap", "about": "These values are gathered from the members' own records, and the series may have further members that aren't given here. A pair of members is compared in the methods that have both. The methods disagree on it if two put it in opposite orders, each by more than any stated margin, and it's otherwise too close to tell if one is within that margin. Signs are counted likewise. A percentage is null where the mean size is within the margin. Agreement between methods doesn't show that they're right.", "quantities": [{"quantity": "formation energy from the elements at 0 K, with the Fermi level in mid-gap, in eV", "methods_and_checks": ["The guest comes from its element at 0 K, and any atom that it replaces returns to its own, so no compound limits their chemical potentials. The Fermi level is in the middle of HSE06's gap, and each method has its own lowest charge there. The elements have r²SCAN's structures and magnetic orders in each method, but for weak moments and moves worth under 0.05 eV, and any change that r²SCAN found in a larger supercell is added in each. Unless it's noted otherwise, the r²SCAN and rev-vdW-DF2 values are VASP's, shifted by our DFT code's difference from it on single points in r²SCAN. The HSE06 value comes from the same code and supercells as its levels, with no dispersion forces. The rev-vdW-DF2 value comes from single points in VASP on r²SCAN's structures and spins, at each charge within 0.5 eV of the lowest in r²SCAN. HSE06's and rev-vdW-DF2's formation energies haven't been checked against measurements."], "members": [{"member": "BaTiO3 (P4mm)", "note": "HSE06's value rests on elemental Zr, and a hybrid is poorly suited to a metal with partly filled d bands. The host is probably unstable at 0 K.", "r²SCAN": -1.68, "HSE06": -1.92, "rev-vdW-DF2": -1.2}, {"member": "BaTiO3 (R3m)", "note": "HSE06's value rests on elemental Zr, and a hybrid is poorly suited to a metal with partly filled d bands. It has no larger supercell.", "r²SCAN": -1.11, "HSE06": -1.21, "rev-vdW-DF2": -0.65}], "agreement": {"margin": 0.1, "all methods": {"on_each_member's_sign": {"agree": 2, "disagree": 0}, "on_each_pair's_order": {"agree": 1, "disagree": 0}}, "HSE06 against r²SCAN": {"on_each_member's_sign": {"agree": 2, "disagree": 0}, "on_each_pair's_order": {"agree": 1, "disagree": 0}, "mean_difference": -0.17, "mean_absolute_difference_as_percent_of_the_mean_size": 12.2, "mean_absolute_difference_in_changes_between_members_as_percent_of_their_mean_size": 24.6}, "rev-vdW-DF2 against r²SCAN": {"on_each_member's_sign": {"agree": 2, "disagree": 0}, "on_each_pair's_order": {"agree": 1, "disagree": 0}, "mean_difference": 0.47, "mean_absolute_difference_as_percent_of_the_mean_size": 33.7, "mean_absolute_difference_in_changes_between_members_as_percent_of_their_mean_size": 3.5}}}]}